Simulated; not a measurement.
{"series": "Core levels of the products of the adsorption of the methylaluminium chlorides on fluorinated wurtzite ZnO(10-10), with 11.9 F per nm²", "what_changes": "the number of Cl", "about": "These values are gathered from the members' own records, and the series may have further members that aren't given here. A pair of members is compared in the methods that have both. The methods disagree on it if two put it in opposite orders, each by more than any stated margin, and it's otherwise too close to tell if one is within that margin. Signs are counted likewise. A percentage is null where the mean size is within the margin. Agreement between methods doesn't show that they're right.", "quantities": [{"quantity": "Al 2p3/2 binding energy from the clean face's vacuum level, in eV", "methods_and_checks": ["Plane-wave PAW DFT in VASP 6.6.1, as the difference of total energies with and without a core hole, corrected on a surface for the hole's periodic images. Each functional takes the same structure, which r²SCAN+rVV10 in our DFT code relaxed, mostly from a learned potential's proposal. Each element's binding energies are tied to one measured line, so the functionals' agreement on their size shows little, and it's their changes between members that test them. The runs have a frozen core, and on our test molecules r²SCAN's 2p shifts of Al, Si, P and S were on average 6 to 7% larger than all-electron PySCF's, by up to 0.6 eV, and some metals' were off by as large a share or more. A small shift whose initial- and final-state parts nearly cancel can be off by a larger one. A member with unlike atoms of an element gives the sort that its note names. Unless the quantity names an element, that atom can be of another element from one member to the next, as the one that binds comes first. Outside metals each face has its own zero, its vacuum level, so a change of binding energy between faces includes that of their potentials, and spectra wouldn't show it as it stands. Members can differ in their site and coverage, and their own records have the known errors."], "members": [{"member": "AlMe2Cl", "note": "2p3/2 of Al in C2H6Al, bonded to 2 C, and to F and O of the surface; its sort is unchecked against measurements", "r²SCAN": 80.01, "HSE06": 80.05, "PBEsol": 79.8}, {"member": "AlCl3", "note": "2p3/2 of Al in AlCl2, bonded to 2 Cl, and to F and O of the surface; its sort is unchecked against measurements", "r²SCAN": 81.26, "HSE06": 81.35, "PBEsol": 80.9}], "agreement": {"margin": 0.1, "all methods": {"on_each_member's_sign": {"agree": 2, "disagree": 0}, "on_each_pair's_order": {"agree": 1, "disagree": 0}}, "HSE06 against r²SCAN": {"on_each_member's_sign": {"agree": 2, "disagree": 0}, "on_each_pair's_order": {"agree": 1, "disagree": 0}, "mean_difference": 0.065, "mean_absolute_difference_as_percent_of_the_mean_size": 0.1, "mean_absolute_difference_in_changes_between_members_as_percent_of_their_mean_size": 4.0}, "PBEsol against r²SCAN": {"on_each_member's_sign": {"agree": 2, "disagree": 0}, "on_each_pair's_order": {"agree": 1, "disagree": 0}, "mean_difference": -0.285, "mean_absolute_difference_as_percent_of_the_mean_size": 0.4, "mean_absolute_difference_in_changes_between_members_as_percent_of_their_mean_size": 12.0}}}, {"quantity": "shift of the named atom's line from the free molecule's, in eV", "methods_and_checks": ["Plane-wave PAW DFT in VASP 6.6.1, as the difference of total energies with and without a core hole, corrected on a surface for the hole's periodic images. Each functional takes the same structure, which r²SCAN+rVV10 in our DFT code relaxed, mostly from a learned potential's proposal. Each element's binding energies are tied to one measured line, so the functionals' agreement on their size shows little, and it's their changes between members that test them. The runs have a frozen core, and on our test molecules r²SCAN's 2p shifts of Al, Si, P and S were on average 6 to 7% larger than all-electron PySCF's, by up to 0.6 eV, and some metals' were off by as large a share or more. A small shift whose initial- and final-state parts nearly cancel can be off by a larger one. A member with unlike atoms of an element gives the sort that its note names. Unless the quantity names an element, that atom can be of another element from one member to the next, as the one that binds comes first. Outside metals each face has its own zero, its vacuum level, so a change of binding energy between faces includes that of their potentials, and spectra wouldn't show it as it stands. Members can differ in their site and coverage, and their own records have the known errors."], "members": [{"member": "AlMe2Cl", "note": "2p3/2 of Al in C2H6Al, bonded to 2 C, and to F and O of the surface; counted from free AlMe2Cl's Al bonded to 2 C and Cl; its sort is unchecked against measurements", "r²SCAN": -0.44, "HSE06": -0.38, "PBEsol": -0.57}, {"member": "AlCl3", "note": "2p3/2 of Al in AlCl2, bonded to 2 Cl, and to F and O of the surface; counted from free AlCl3's Al bonded to 3 Cl; its sort is unchecked against measurements", "r²SCAN": -1.38, "HSE06": -1.29, "PBEsol": -1.51}], "agreement": {"margin": 0.1, "all methods": {"on_each_member's_sign": {"agree": 2, "disagree": 0}, "on_each_pair's_order": {"agree": 1, "disagree": 0}}, "HSE06 against r²SCAN": {"on_each_member's_sign": {"agree": 2, "disagree": 0}, "on_each_pair's_order": {"agree": 1, "disagree": 0}, "mean_difference": 0.075, "mean_absolute_difference_as_percent_of_the_mean_size": 8.2, "mean_absolute_difference_in_changes_between_members_as_percent_of_their_mean_size": 3.2}, "PBEsol against r²SCAN": {"on_each_member's_sign": {"agree": 2, "disagree": 0}, "on_each_pair's_order": {"agree": 1, "disagree": 0}, "mean_difference": -0.13, "mean_absolute_difference_as_percent_of_the_mean_size": 14.3, "mean_absolute_difference_in_changes_between_members_as_percent_of_their_mean_size": 0.0}}}, {"quantity": "Cl 2p3/2 binding energy from the clean face's vacuum level, in eV", "methods_and_checks": ["Plane-wave PAW DFT in VASP 6.6.1, as the difference of total energies with and without a core hole, corrected on a surface for the hole's periodic images. Each functional takes the same structure, which r²SCAN+rVV10 in our DFT code relaxed, mostly from a learned potential's proposal. Each element's binding energies are tied to one measured line, so the functionals' agreement on their size shows little, and it's their changes between members that test them. The runs have a frozen core, and on our test molecules r²SCAN's 2p shifts of Al, Si, P and S were on average 6 to 7% larger than all-electron PySCF's, by up to 0.6 eV, and some metals' were off by as large a share or more. A small shift whose initial- and final-state parts nearly cancel can be off by a larger one. A member with unlike atoms of an element gives the sort that its note names. Unless the quantity names an element, that atom can be of another element from one member to the next, as the one that binds comes first. Outside metals each face has its own zero, its vacuum level, so a change of binding energy between faces includes that of their potentials, and spectra wouldn't show it as it stands. Members can differ in their site and coverage, and their own records have the known errors."], "members": [{"member": "AlMe2Cl", "note": "2p3/2 of Cl, bonded to 2 Zn of the surface; its sort is unchecked against measurements", "r²SCAN": 205.46, "HSE06": 205.53, "PBEsol": 205.43}, {"member": "AlCl3", "note": "2p3/2 of Cl, bonded to 2 Zn of the surface; its sort is unchecked against measurements", "r²SCAN": 205.59, "HSE06": 205.69, "PBEsol": 205.48}], "agreement": {"margin": 0.1, "all methods": {"on_each_member's_sign": {"agree": 2, "disagree": 0}, "on_each_pair's_order": {"agree": 0, "disagree": 0, "too_close_to_tell": 1}}, "HSE06 against r²SCAN": {"on_each_member's_sign": {"agree": 2, "disagree": 0}, "on_each_pair's_order": {"agree": 1, "disagree": 0}, "mean_difference": 0.085, "mean_absolute_difference_as_percent_of_the_mean_size": 0.0, "mean_absolute_difference_in_changes_between_members_as_percent_of_their_mean_size": 23.1}, "PBEsol against r²SCAN": {"on_each_member's_sign": {"agree": 2, "disagree": 0}, "on_each_pair's_order": {"agree": 0, "disagree": 0, "too_close_to_tell": 1}, "mean_difference": -0.07, "mean_absolute_difference_as_percent_of_the_mean_size": 0.0, "mean_absolute_difference_in_changes_between_members_as_percent_of_their_mean_size": 61.5}}}, {"quantity": "shift from the substrate's own line, of a surface atom that the species has changed, in eV", "methods_and_checks": ["Plane-wave PAW DFT in VASP 6.6.1, as the difference of total energies with and without a core hole, corrected on a surface for the hole's periodic images. Each functional takes the same structure, which r²SCAN+rVV10 in our DFT code relaxed, mostly from a learned potential's proposal. Each element's binding energies are tied to one measured line, so the functionals' agreement on their size shows little, and it's their changes between members that test them. The runs have a frozen core, and on our test molecules r²SCAN's 2p shifts of Al, Si, P and S were on average 6 to 7% larger than all-electron PySCF's, by up to 0.6 eV, and some metals' were off by as large a share or more. A small shift whose initial- and final-state parts nearly cancel can be off by a larger one. A member with unlike atoms of an element gives the sort that its note names. Unless the quantity names an element, that atom can be of another element from one member to the next, as the one that binds comes first. Outside metals each face has its own zero, its vacuum level, so a change of binding energy between faces includes that of their potentials, and spectra wouldn't show it as it stands. Members can differ in their site and coverage, and their own records have the known errors."], "members": [{"member": "AlMe2Cl", "note": "1s of surface O bonded to 2 Zn, and to Al of the species; its sort is unchecked against measurements", "r²SCAN": 0.16, "HSE06": 0.13, "PBEsol": 0.13}, {"member": "AlCl3", "note": "1s of surface O bonded to 2 Zn, and to Al of the species; its sort is unchecked against measurements", "r²SCAN": 0.42, "HSE06": 0.43, "PBEsol": 0.34}], "agreement": {"margin": 0.1, "all methods": {"on_each_member's_sign": {"agree": 2, "disagree": 0}, "on_each_pair's_order": {"agree": 1, "disagree": 0}}, "HSE06 against r²SCAN": {"on_each_member's_sign": {"agree": 2, "disagree": 0}, "on_each_pair's_order": {"agree": 1, "disagree": 0}, "mean_difference": -0.01, "mean_absolute_difference_as_percent_of_the_mean_size": 6.9, "mean_absolute_difference_in_changes_between_members_as_percent_of_their_mean_size": 15.4}, "PBEsol against r²SCAN": {"on_each_member's_sign": {"agree": 2, "disagree": 0}, "on_each_pair's_order": {"agree": 1, "disagree": 0}, "mean_difference": -0.055, "mean_absolute_difference_as_percent_of_the_mean_size": 19.0, "mean_absolute_difference_in_changes_between_members_as_percent_of_their_mean_size": 19.2}}}]}